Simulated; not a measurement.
{"material": "amorphous As₄₈Si₈Se₂₆Te₁₈", "nominal_atomic_percent": {"As": 48.0, "Se": 26.0, "Si": 8.0, "Te": 18.0}, "how_its_cells_were_made": "A learned potential (a NEP) cooled 6 melts of about 100 atoms (starting temperature 1200 K) at 0.7 K/ps, under 0.3 GPa, and another, PET-MAD, annealed them. VASP, in r²SCAN+rVV10 without spin, then relaxed each glass's atoms and volume at 0 K. The melts were cooled under a load, which was chosen to bring six trial glasses near their measured densities. So fast a quench leaves more disorder than a real glass has, and the composition may really crystallise or unmix.", "cell": "Number 5 of 6. One cell's values scatter about the glass's.", "atoms_in_the_cell": {"As": 48, "Se": 26, "Si": 8, "Te": 18}, "structure": {"method": "A learned potential's quench, last relaxed in r²SCAN+rVV10 by our DFT code.", "cubic_cell_side_angstrom": 14.223, "positions_angstrom": {"As": [[7.72, 9.18, 11.51], [4.8, 4.13, 6.41], [6.48, 14.05, 4.4], [10.87, 12.96, 12.23], [10.57, 13.23, 8.43], [10.06, 7.88, 0.29], [5.4, 2.44, 13.26], [7.92, 4.64, 1.01], [9.14, 10.01, 7.0], [10.15, 1.65, 2.16], [5.62, 6.21, 3.52], [6.91, 9.1, 6.4], [4.38, 7.45, 5.31], [4.05, 7.89, 12.61], [2.42, 12.76, 0.29], [12.35, 2.58, 5.17], [2.02, 9.84, 6.68], [0.59, 11.24, 8.19], [12.2, 2.64, 1.23], [3.77, 2.26, 5.14], [4.06, 10.06, 11.45], [4.05, 9.37, 3.71], [0.57, 8.31, 5.35], [4.77, 9.75, 9.11], [6.67, 8.2, 9.46], [9.51, 10.35, 10.21], [9.71, 10.1, 4.55], [7.9, 7.09, 3.77], [5.6, 4.72, 0.02], [4.7, 3.05, 8.65], [3.26, 2.23, 0.34], [8.66, 12.71, 9.92], [11.03, 10.5, 12.18], [12.55, 5.06, 0.6], [12.23, 1.55, 13.21], [7.89, 6.77, 6.26], [6.22, 11.09, 12.05], [4.5, 7.73, 1.89], [6.68, 4.39, 9.31], [1.75, 5.15, 13.36], [2.44, 12.45, 10.45], [10.24, 2.71, 10.11], [12.89, 11.0, 3.92], [10.57, 6.01, 1.88], [13.12, 9.76, 10.95], [0.87, 4.27, 9.68], [7.38, 9.5, 3.96], [8.85, 2.52, 0.13]], "Se": [[0.32, 1.81, 12.61], [3.24, 3.97, 11.89], [12.22, 7.16, 3.25], [11.8, 13.17, 3.91], [3.52, 13.0, 6.33], [12.3, 13.51, 14.11], [1.66, 2.13, 6.42], [6.42, 12.2, 1.64], [12.87, 4.86, 5.82], [1.94, 0.42, 9.48], [3.52, 10.59, 0.59], [12.28, 10.57, 1.63], [10.09, 7.49, 6.72], [12.42, 7.8, 13.72], [6.95, 1.11, 0.45], [8.75, 13.98, 5.18], [1.02, 11.59, 3.53], [13.79, 6.28, 9.06], [14.08, 13.1, 6.79], [1.12, 8.26, 1.53], [4.04, 4.05, 1.75], [5.93, 1.0, 8.28], [13.27, 2.76, 8.91], [6.49, 8.51, 0.7], [7.06, 3.58, 5.7], [12.7, 10.21, 8.58]], "Si": [[5.78, 10.62, 0.14], [0.15, 4.04, 11.97], [1.79, 0.0, 7.25], [5.03, 0.51, 6.24], [12.45, 4.72, 8.06], [9.64, 12.34, 3.83], [1.65, 9.36, 3.49], [13.09, 8.45, 1.58]], "Te": [[13.99, 2.18, 3.06], [1.59, 7.44, 12.03], [8.97, 12.43, 1.35], [3.43, 0.2, 2.07], [3.7, 13.74, 12.45], [5.14, 6.28, 10.49], [8.77, 6.02, 13.15], [6.55, 2.3, 3.52], [7.72, 2.77, 11.05], [12.39, 13.76, 10.27], [11.91, 4.67, 12.29], [10.15, 3.45, 4.05], [0.42, 11.68, 12.0], [10.03, 5.02, 8.77], [9.91, 1.49, 7.83], [2.64, 8.23, 8.62], [7.14, 11.93, 7.97], [2.06, 6.19, 5.17]]}}, "density": {"method": "The volume that VASP's r²SCAN+rVV10 gave after the learned potential's quench.", "known_error": "It was about 4% under the measured density in 32 chalcogenide glasses and films.", "g_per_cm3": 4.72}, "thermal_conductivity": {"method": "Calculated by the harmonic theory of Allen and Feldman, in r²SCAN+rVV10 without spin, by our plane-wave PAW DFT code. That relaxed the cell's atoms again at its volume, to 0.003 eV/Å, and found its force constants by perturbation theory, at 300 eV and Γ. They were interpolated to 4×4×4 wavevectors. The long-ranged forces of the Born charges are left out in this cell, where the filled and empty levels at that k-point, which may be a defect's, lie within 0.5 eV, and the levels there are smeared by 0.05 eV. A mode's diffusivity sums its couplings to the others by the heat flux, and we gave that sum's delta function a Gaussian's standard deviation of 0.41 meV, which is four spacings of the lower half of the modes. The modes have Bose–Einstein statistics, and the structure is frozen at every temperature. Anharmonicity, the long free paths of sound waves, any electrons' heat and a film's interfaces are left out.", "known_error": "It usually reads low, and it failed its check on changes. For about 35 chalcogenide glasses and films at room temperature, it gave a median of about 0.75 of the measured value, and 0.6 to 1.15 for eight in ten. Most bulk selenides read about 0.7, as did Ge₂Sb₂Te₅, the best-measured film, while one laboratory's films and two Te-rich glasses mostly read high. It followed the changes among bulk Ge–Ga–Se glasses, but among like tellurides it did worse than assuming none. Other temperatures are unchecked, and many such glasses soften or crystallise below 600 K.", "at_300_k_w_per_m_k": 0.139, "along_x_y_and_z_at_300_k_w_per_m_k": [0.147, 0.138, 0.131], "by_temperature_w_per_m_k": {"100 K": 0.128, "150 K": 0.134, "200 K": 0.137, "250 K": 0.138, "300 K": 0.139, "400 K": 0.14, "500 K": 0.14, "600 K": 0.14}}, "run_times": ["r²SCAN+rVV10 relaxation, perturbation theory and Allen–Feldman sums in our DFT code (100 atoms): 954 s on 16 vCPUs (AMD EPYC)."]}